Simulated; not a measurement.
{"formula": "SnGeS3", "space_group": "P2_1/c", "property": "point defect", "of": {"defect": "S on Ge's site"}, "method": {"name": "r²SCAN+rVV10 supercell at one k-point, searched from several starting structures in PBEsol, corrected for its size, and set against HSE06's band edges", "program": "VASP 6.6.1, with our DFT code for the band edges and the permittivity, and pydefect 0.10.1 for the correction", "known_error": "This sort of defect wasn't checked systematically, but donors' levels deeper than 0.1 eV were 0.4 eV from measured ones on average, and anion vacancies' 0.6 eV, and localised holes were up to 0.8 eV too deep; formation energies were 0.5 eV off for Schottky and Frenkel pairs, nearly all in halides, and a like calculation of neutral oxygen vacancies was 0.8 eV off."}, "notes": ["Charges from +2 to −2 were calculated, in a supercell of 60 atoms whose images lie 10.1 Å apart. There, at one mean-value k-point, away from Γ, VASP relaxed 19 defect structures with PBEsol, and then, with r²SCAN+rVV10, the best at each charge that the defect held. A relaxation stops, often at its first step in the second functional, once it is predicted to gain under 4 meV more in the first or 8 meV in the second, and that gain is counted. One that runs out of steps may have up to 50 meV left. The size correction (after Kumagai and Oba) uses a static permittivity of 9 to 57 by axis.", "The remaining notes are on the crystal's structure and ground state.", "The gap in r²SCAN+rVV10 is typically 20 to 30% too narrow, by our tests."], "caution": "Some of these results are doubtful; see the notes after them.", "values": {"host_band_gap_eV": 2.17, "stable_charges": [2, 0, -1, -2], "transition_levels": [{"charges": "+2/0", "above_valence_band_eV": 0.58, "below_conduction_band_eV": 1.59}, {"charges": "0/-1", "above_valence_band_eV": 0.67, "below_conduction_band_eV": 1.5}, {"charges": "-1/-2", "above_valence_band_eV": 0.83, "below_conduction_band_eV": 1.33}], "formation_energy_with_fermi_level_at_valence_band_top_eV": {"+2": 1.92, "+1": 2.63, "0": 3.07, "-1": 3.74, "-2": 4.58}, "formation_energy_with_fermi_level_in_mid_gap_eV": 2.41, "growth_for_these_energies": {"favours_the_defect": "most", "chemical_potentials_from_elements_at_0_K_eV": {"S": -0.49, "Ge": -0.21}, "in_equilibrium_with": ["solid GeS₂ from the Materials Project", "solid SnS₂ from the Materials Project"]}, "opposite_growth": {"chemical_potentials_from_elements_at_0_K_eV": {"S": -0.61, "Ge": 0.0}, "in_equilibrium_with": ["elemental Ge", "solid SnS from the Materials Project"], "adds_to_formation_energy_eV": 0.33}, "unpaired_electrons": {"+2": 0, "0": 0, "-1": 1, "-2": 0}}, "structure": {"cell": {"a": 7.312, "b": 10.14, "c": 6.849, "beta": 105.2}, "sites": [["Sn", "4e", 0.1234, 0.0802, 0.2743], ["Ge", "4e", 0.3177, 0.7093, 0.4966], ["S", "4e", 0.0529, 0.6769, 0.9196], ["S", "4e", 0.2225, 0.5054, 0.415], ["S", "4e", 0.4907, 0.2159, 0.6873]], "relaxed_in": "r²SCAN+rVV10", "starting_structure": "a measured one from the Crystallography Open Database"}, "ground_state": {"method": "r²SCAN+rVV10", "program": "our DFT code", "energy_above_hull_meV_per_atom": 0, "magnetic_order": "none"}, "notes_on_the_results": {"notes": ["Aligned by the mean electrostatic potential, HSE06's valence-band top lies 0.22 eV below r²SCAN+rVV10's, and its conduction-band bottom 0.28 eV above r²SCAN+rVV10's, whose gap is 1.67 eV with the supercell's settings. These values leave out spin–orbit coupling, which hardly changes the ground state's gap. Unless it is said below, a deep level stays put while those edges move, so its depth changes by that edge's shift.", "The level (+2/0) takes more than one electron at once (negative U), and there the charge +1 lies 0.13 eV higher. At the level (−1/−2) the hole is localised on a single S (one with 2 S neighbours), though it is at the point of spreading. Its energy is taken from the orbital that it empties, in the distorted cell with that orbital filled, since r²SCAN would spread it out, and moves with the valence-band top from r²SCAN to HSE06. In our tests holes that spread this far over their neighbours came out 0.2 to 0.3 eV too deep in a cell of the usual size.", "At a charge of +2, it has 3 S at 2.03 to 2.11 Å, where Ge had 4 S at 2.20 to 2.25 Å (of which 1 S is now 3.40 Å away), and one S atom has moved 1.1 Å away from the defect's site. At a charge of 0, it has 3 S at 2.04 to 2.12 Å, where Ge had 4 S at 2.20 to 2.25 Å (of which 1 S is now 3.08 Å away), and lies 0.4 Å off the site. At a charge of −2, it has 2 S at 2.08 Å, where Ge had 4 S at 2.20 to 2.25 Å (of which 2 S are now 2.86 to 3.19 Å away), and lies 0.8 Å off the site. At a charge of −1 the defect has the localised hole. 35% of its orbital is on one S, with 30% in all on three more S nearby. The first S's 2 bonds to S, of 2.08 Å, shorten by between 0.02 and 0.06 Å. The S moves 0.27 Å relative to those neighbours.", "The following capture's numbers are only for information, and aren't settled, since the carrier is loosely trapped, and in GaN such a one's emission came out 0.8 eV too low. At a charge of −1 the defect can capture an electron from the conduction-band bottom, which frees 1.33 eV. The atoms then move, by 4.8 amu^½ Å in mass-weighted distance, and give 0.40 eV to phonons, so the emission peaks at 0.93 eV. Of that relaxation, 0.21 eV is the correction for the cell's size, mostly for the ions' polarisation beyond it. The motion and its forces are only those within the cell. By the forces that set off that motion, the phonons' mean energy is 26 meV, and so the Huang–Rhys factor is 16. That makes the band 0.24 eV wide at half its height in the cold, and 0.35 eV at 300 K. The two states' parabolas cross 0.54 eV up, which is the classical barrier to capture without light. Any error in HSE06's gap passes into these energies.", "The charge −1 is stable by only 0.08 eV, which is within this method's error, so it may not be stable at all. Only the nearest neighbours are listed, so longer bonds may be left out.", "The remaining notes are on the crystal's structure and ground state.", "Learned potentials relaxed some other structures of this formula and put them higher, and DFT didn't calculate them, so one may still be lower."]}, "run_times": {"this_property": ["Our DFT code, r²SCAN single point (20 atoms, 20 k-points): 8 s on 4 vCPUs (AMD EPYC).", "Our DFT code, r²SCAN single point (20 atoms, 90 k-points): 15 s on 16 vCPUs (AMD EPYC).", "Our DFT code, r²SCAN single point with band energies, 2 runs (20 atoms, 20 k-points): 9 s (bands at 30 k-points) and 16 s (bands at 78 k-points) on 16 vCPUs (AMD EPYC).", "Our DFT code, r²SCAN single point with band energies (20 atoms, 20 k-points, bands at 10 k-points): 10 s on 4 vCPUs (AMD EPYC).", "Our DFT code, HSE06 single point with band energies (20 atoms, 24 k-points, bands at 2 k-points): 2.1 min on 32 vCPUs (AMD EPYC).", "Our DFT code, r²SCAN single point with band energies (20 atoms, 40 k-points, bands at 4 k-points): 20 s on 4 vCPUs (AMD EPYC).", "Our DFT code, r²SCAN DFPT Γ-point phonons, permittivity and Born charges with their ground state (20 atoms, 32 k-points, further k-points of its own for the field's response): 88 s on 16 vCPUs (AMD EPYC).", "Our DFT code, r²SCAN DFPT Γ-point phonons with their ground state (20 atoms, 120 k-points): 2.5 min on 16 vCPUs (AMD EPYC).", "pydefect, finite-size charge corrections, 25 runs: 2 to 9 s each on 4 vCPUs (AMD EPYC), summing to 87 s.", "Its runs, timed or not, include those on the perfect crystal, and any on an element, but not those behind its hull of competing phases."]}}